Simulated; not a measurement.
{"formula": "Ba2CuTeO6", "space_group": "I4/mmm", "property": "magnetic ordering temperature, exchange couplings and magnons", "method": {"name": "r²SCAN+U (U = 3 eV on Cu) fit to collinear orders' energies, with a classical Monte Carlo", "program": "The DFT code and UppASD 6.0.2", "known_error": "Our tests had too few crystals with such spins to give its error."}, "notes": ["The couplings are from the energies of collinear orders, with the relaxed crystal held. 14 runs were made, in cells of up to 40 atoms. The k-meshes have 16 to 32 points.", "The magnons are from linear spin-wave theory without anisotropy.", "Without a U, this fit gave KCuF₃ five times its measured temperature, so with spins on Cu its temperatures may be far too high.", "The Curie–Weiss temperature is much rougher than an ordering temperature, and can have the wrong sign where couplings compete.", "A coupling's neighbours are the number of such pairs that an atom of its first site has, on average.", "With the same couplings, quantum spins S would have mean-field and Curie–Weiss temperatures (S + 1)/S times as large as these classical ones.", "With a U the couplings and magnons may still be too strong. Classical spins order too low, which can hide that in the temperature.", "The values leave out spin–orbit coupling.", "The remaining notes are on the crystal's structure and ground state.", "In our tests on ten oxides and oxychlorides of divalent Cu, the gap in r²SCAN with a U missed measured ones by 0.4 eV on average, and was from 1.0 too narrow to 0.4 too wide.", "r²SCAN+U can choose the wrong magnetic order, or give one to a crystal that really has none.", "With a U, an order of the d orbitals can distort a crystal far more than it really does."], "caution": "Some of these results are doubtful; see the notes after them.", "structure": {"cell": {"a": 5.597, "c": 8.698}, "sites": [["Ba", "4d", 0, 0.5, 0.25], ["Cu", "2a", 0, 0, 0], ["Te", "2b", 0, 0, 0.5], ["O", "4e", 0, 0, 0.2807], ["O", "8h", 0.2532, 0.2532, 0]], "relaxed_in": "r²SCAN+U (U = 3 eV on Cu)", "starting_structure": "a calculated one from the Open Quantum Materials Database"}, "values": {"neel_temperature_K": 53, "mean_field_temperature_K": 100, "curie_weiss_temperature_K": -82, "model_keeps_the_order": true, "magnon_bandwidth_meV": 56, "fastest_magnon_speed_km_per_s": 31, "slowest_magnon_speed_km_per_s": 3.1, "mean_spins_with_what_they_induce_μB": {"Cu": 1.0}, "chief_couplings": [{"pair": "Cu–Cu", "distance_Å": 5.6, "neighbours": 4, "spins": "opposed", "J_meV": -6.39}, {"pair": "Cu–Cu", "distance_Å": 5.88, "neighbours": 4, "spins": "parallel", "J_meV": 0.58}, {"pair": "Cu–Cu", "distance_Å": 5.88, "neighbours": 4, "spins": "opposed", "J_meV": 0.52}]}, "ground_state": {"method": "r²SCAN+U", "program": "dft", "energy_above_hull_meV_per_atom": 7, "magnetic_order": "antiferromagnetic"}, "notes_on_the_results": {"notes": ["They are fitted to E = −Σ J e·e over pairs of unit vectors, so a positive J favours parallel spins. There are 5 couplings, out to 7.9 Å, which take in those of longer bonds. Of the couplings, 2 are too small to tell from none, and taken as none. The fit misses the energies by 0.30 meV per spin, where those energies span 28 meV per spin. So large a misfit could hide weak couplings that matter, so the results are rough.", "All of one atom's couplings add up to: Cu +25.8 meV. In such a sum each counts as positive where it favours this order. In the model, parallel spins lie 23 meV per spin above this order, with the structure held.", "In the model this order is stable against every small turn, so no spiral, canting or other order lies lower.", "In one direction its order has next to no stiffness, since its layers or chains are hardly coupled or since couplings cancel, and a lone layer or chain of such spins never quite orders. So the Monte Carlo's figure is only an estimate: the temperature at which the order spreads across the finite sample that was simulated, or across one of its layers. Whether and where the real crystal orders would depend on its anisotropy and on quantum fluctuations, which are left out.", "The remaining notes are on the crystal's structure and ground state.", "The crystal's relaxation began in space group Fm-3m with 10 atoms in the primitive cell, and didn't keep that symmetry.", "The crystal lies 7 meV per atom above another structure of this formula, one from the Materials Project in space group P-1."]}, "run_times": {"this_property": ["r²SCAN+U single point, 7 runs (spin-polarised): from 13 s (20 atoms, 32 k-points) to 49 s (40 atoms, 16 k-points) on 4 vCPUs, summing to 3.0 min.", "r²SCAN+U single point, 7 runs (40 atoms, spin-polarised): from 16 s (3×3×3 k-mesh) to 41 s (16 k-points) on 16 vCPUs (Intel Xeon), summing to 2.6 min.", "UppASD, classical Heisenberg Monte Carlo temperature scan with the model's ground state and spin waves (2 spins and 12 couplings per cell, supercells of some thousands of spins): 27 s on 16 vCPUs (AMD EPYC).", "Together these used 61 vCPU-minutes."]}}